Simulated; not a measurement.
{"formula": "La2W2O9", "space_group": "P-1", "property": "point defect", "of": {"defect": "W vacancy", "site": ["W", "2i", 0.2219, 0.9385, 0.2711]}, "method": {"name": "r²SCAN supercell at one k-point, searched from several starting structures in PBEsol, relaxed in VASP, given its energies by single points in our DFT code, corrected for its size, and set against HSE06's band edges", "program": "VASP 6.6.1 for the supercells' structures, with our DFT code for their energies, our DFT code for the band edges and the permittivity, and pydefect 0.10.1 for the correction", "known_error": "This sort of defect wasn't checked systematically, but donors' levels deeper than 0.1 eV were 0.4 eV from measured ones on average, and anion vacancies' 0.6 eV; formation energies were 0.5 eV off for Schottky and Frenkel pairs, nearly all in halides, and a like calculation of neutral oxygen vacancies was 0.8 eV off. All those tests but the oxygen vacancies' had VASP's energies for the supercells, and not our DFT code's. The cells weren't relaxed again in our DFT code, which would usually change the energies only slightly. A capture's relaxation and emission peak are more sensitive to that."}, "notes": ["The remaining notes are on the crystal's structure and ground state.", "In a wide-gap oxide of Ti, V, Nb, Ta, Mo or W, the gap in r²SCAN is typically 0 to 15% below the measured edge of absorption, by our tests."], "caution": "Some of these results are doubtful; see the notes after them.", "values": {"host_band_gap_eV": 4.49, "stable_charges": null, "transition_levels": [{"charges": "+1/-1", "above_valence_band_eV": 1.84, "below_conduction_band_eV": 2.65}, {"charges": "-1/-2", "above_valence_band_eV": 2.24, "below_conduction_band_eV": 2.24}, {"charges": "-2/-3", "above_valence_band_eV": 2.71, "below_conduction_band_eV": 1.78}, {"charges": "-3/-4", "above_valence_band_eV": null, "below_conduction_band_eV": null}, {"charges": "-4/-6", "above_valence_band_eV": null, "below_conduction_band_eV": null}], "formation_energy_with_fermi_level_at_valence_band_top_eV": {"+1": 4.35, "0": 6.67, "-1": 8.02, "-2": 10.26, "-3": 12.97, "-4": null, "-5": 18.91, "-6": 21.33}, "formation_energy_with_fermi_level_in_mid_gap_eV": 5.78, "growth_for_these_energies": {"favours_the_defect": "most", "chemical_potentials_from_elements_at_0_K_eV": {"W": -6.65}, "in_equilibrium_with": ["O₂ gas at 1000 K and 1 bar", "solid La₂WO₆ from the Materials Project"]}, "opposite_growth": {"chemical_potentials_from_elements_at_0_K_eV": {"W": 0.0}, "in_equilibrium_with": ["elemental W"], "adds_to_formation_energy_eV": 6.65}, "unpaired_electrons": {"+1": 1, "-1": 1, "-2": 2, "-3": 1, "-4": 0, "-6": 0}, "capture_of_a_carrier": {"charge_before": -2, "captures": "hole", "zero_phonon_line_eV": 2.24, "relaxation_energy_eV": null, "mean_phonon_energy_meV": null, "huang_rhys_factor": null, "classical_barrier_to_nonradiative_capture_eV": null, "emission_peak_if_radiative_eV": null, "emission_width_at_300_K_eV": null}}, "structure": {"cell": {"a": 7.048, "b": 7.292, "c": 7.304, "alpha": 70.42, "beta": 83.41, "gamma": 84.98}, "sites": [["La", "2i", 0.124, 0.4123, 0.2708], ["La", "2i", 0.3427, 0.8486, 0.742], ["W", "2i", 0.2219, 0.9385, 0.2711], ["W", "2i", 0.3435, 0.3543, 0.7971], ["O", "2i", 0.0091, 0.0955, 0.2288], ["O", "2i", 0.1581, 0.7459, 0.4909], ["O", "2i", 0.1545, 0.354, 0.65], ["O", "2i", 0.1818, 0.5282, 0.9038], ["O", "2i", 0.2275, 0.8181, 0.0887], ["O", "2i", 0.3127, 0.0899, 0.4166], ["O", "2i", 0.3564, 0.1973, 0.0544], ["O", "2i", 0.4786, 0.4649, 0.292], ["O", "2i", 0.4873, 0.1542, 0.7233]], "relaxed_in": "r²SCAN", "starting_structure": "a measured one from the Crystallography Open Database"}, "ground_state": {"method": "r²SCAN", "program": "our DFT code", "energy_above_hull_meV_per_atom": 0, "magnetic_order": "none"}, "notes_on_the_results": {"notes": ["Charges from +4 to −6 were calculated, in a supercell of 78 atoms whose images lie 9.7 Å apart. There, at one mean-value k-point, away from Γ, VASP relaxed 108 defect structures with PBEsol, and then, with r²SCAN, the best at each charge that the defect held. A relaxation stops, often at its first step in the second functional, once it is predicted to gain under 4 meV more in the first or 8 meV in the second, and that gain is counted. One that runs out of steps may have up to 50 meV left. The size correction (after Kumagai and Oba) uses a static permittivity of 15 to 39 by axis. Of two sites it is on the one that is lowest in PBEsol at a charge of −6. Its other charges were started only there, and on another site its levels may differ.", "Aligned by the mean electrostatic potential, HSE06's valence-band top lies 0.69 eV below r²SCAN's, and its conduction-band bottom 0.41 eV above r²SCAN's, whose gap is 3.39 eV with the supercell's settings. These values leave out spin–orbit coupling, which narrows the ground state's gap by 0.02 eV. Unless it is said below, a deep level stays put while those edges move, so its depth changes by that edge's shift.", "The formation energies and levels are from single points in our DFT code with r²SCAN, at the same k-point, on the structures that VASP relaxed: the perfect cell's and the defect's at charges of +4, +3, +2, +1, 0, −1, −2, −3, −4, −5 and −6. The elements' energies are our DFT code's too, as the chemical potentials are. The structures, the spins, the orbitals that decide which states count and the relaxation that follows a capture are VASP's. So are r²SCAN's own gap and band edges above, and the energy by which the perfect crystal traps a carrier, which therefore compares only roughly with the energies here.", "The level (+1/−1) takes more than one electron at once (negative U), and there the charge 0 lies 0.49 eV higher.", "At a charge of −6, one O atom nearby moves 1.2 Å away from the site, and then has 1 W at 2.04 Å, 2 O at 2.42 to 2.45 Å and 3 La at 2.47 to 2.68 Å, while 5 other O atoms move 0.6 to 1.2 Å. At a charge of −3, with one unpaired electron and 94% of the atoms' spin on two O, one O atom nearby moves 1.3 Å away from the site, and then has 1 W at 2.07 Å, 2 La at 2.30 to 2.34 Å and 2 O at 2.46 to 2.52 Å, while 4 other O atoms move 0.7 to 1.2 Å, and two O have formed a bond of 1.35 Å. At a charge of −2, with two unpaired electrons and 94% of the atoms' spin on two O, one O atom nearby moves 1.2 Å away from the site, and then has 1 W at 1.95 Å and 2 La at 2.50 to 2.61 Å, while 2 other O atoms move 0.8 to 1.1 Å, and two O have formed a bond of 1.23 Å. At a charge of −1, with one unpaired electron and 97% of the atoms' spin on three O, one O atom nearby moves 1.9 Å, into the empty site, and then has 2 O at 1.34 to 1.39 Å. At a charge of +1, with one unpaired electron and 96% of the atoms' spin on three O, one O atom nearby moves 1.6 Å, and then has 2 O at 1.34 to 1.39 Å, while one other O atom moves 1.0 Å, and 5 atoms have between them formed 3 O–O bonds of 1.34 to 1.48 Å.", "At a charge of −2 the defect can capture a hole from the valence-band top, which frees 2.24 eV. The energy that the atoms then give to phonons is uncertain, since before they move the captured carrier may lie partly in a band, so it isn't given, and nor is what follows from it. Any error in HSE06's gap passes into these energies. The hole is taken from its band's edge, though by this method it first traps itself in this crystal, by 0.83 eV, which would lower the zero-phonon line by as much.", "At a charge of +4, −2, −3 and −4 at least one starting structure didn't settle, or rearranged the whole cell, and is left out. At a charge of −4 or above, the vacancy's holes can bond the anions around it in many ways. So further starting structures brought those anions together, or moved one towards the empty site. The most promising new structures, if any, were also relaxed in r²SCAN, and count where it finds them clearly lower. A still lower one isn't ruled out. At a charge of −6 the correction for the cell's size is 3.0 eV. It takes the charge as a point, and hasn't been tested here at so high a charge, so what rests on that state is less sure than usual.", "At a charge of +3, but for the move of the valence-band top to HSE06's, holes are bound hardly more deeply than in the perfect crystal, if at all, and may lie on the host. So that charge isn't counted. The closed shell at a charge of −4 came out unstable beside a stable open one, from whose structure it wasn't started. So a lower form or spin of it may have been missed, and its energy and levels aren't settled. Whether a charge more positive than +1 is stable isn't known, since that turns on an energy that this method can't give.", "These numbers aren't settled, and are only for information. The charges that came out stable are +4, +3, +1, −1, −2, −3 and −6. With the Fermi level at the valence-band top, the formation energy came out at 0.78 eV at a charge of +4, 1.38 eV at +3, 2.90 eV at +2 and 15.93 eV at −4. Counted from the valence-band top, the runs put the level (+4/+3) at 0.60 eV, the level (+3/+1) at 1.48 eV and the level (−3/−6) at 2.79 eV.", "O₂ is taken as no richer than at 1000 K and 1 bar, and all else is at 0 K. With the Fermi level less than 0.93 eV below the conduction-band bottom its energy is below zero, so it would form until it had pushed the Fermi level back.", "The size correction reaches 3.0 eV, so the energy at a charge of −4, −5 and −6 is less sure. Its structure at a charge of −4 isn't described here, and may differ by bonds that are broken or made. Each charge's spin was chosen at a k-point that splits degenerate levels, and in PBEsol unless another came close there, so a higher one may be the true one. Only the nearest neighbours are listed, so longer bonds may be left out. In such a compound of W, HSE06's gap may be too wide as well as too narrow, and the levels' depths err with it. The edges' error also passes into the formation energies of charged states, and of those with a shallow or localised carrier.", "Another form of this crystal is 4 meV per atom lower, so this one may be unstable to a distortion that this supercell can't hold."]}, "run_times": {"this_property": ["Our DFT code, r²SCAN single point, 13 runs: from 26 s (26 atoms, 36 k-points) to 2.3 min (77 atoms, 1 k-point, spin-polarised, charged cell) on 4 vCPUs (Intel Xeon), summing to 17 min.", "Our DFT code, HSE06 single point with band energies (26 atoms, 3×3×3 k-mesh, bands at 1 k-point): 2.2 min on 16 vCPUs (AMD EPYC).", "Our DFT code, r²SCAN single point with band energies (26 atoms, 60 k-points, bands at 4 k-points): 65 s on 4 vCPUs (Intel Xeon Platinum 8259CL).", "Our DFT code, r²SCAN DFPT Γ-point phonons, permittivity and Born charges with their ground state (26 atoms, 36 k-points, further k-points of its own for the field's response): 6 s on one H100 GPU.", "pydefect, finite-size charge corrections, 120 runs: 2 to 4 s each on 4 vCPUs, summing to 4.9 min.", "Its runs, timed or not, include those on the perfect crystal, and any on an element, but not those behind its hull of competing phases."]}}